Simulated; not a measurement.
{"formula": "RuPd4", "space_group": "I4/m", "property": "relaxed structure and formation energy", "method": {"name": "r²SCAN", "program": "dft", "known_error": "On alloys and other crystals with few anions or none in our tests, it missed measured formation enthalpies by 0.05 eV per atom and volumes by 1.5% on average. Its competing phases and elements may have used any of our builds. Put on one zero, their energies agreed within 0.13 meV per atom in nine of ten, but about one magnetic run in fifty ended in another state."}, "notes": ["A learned potential took the relaxation's first steps, and DFT finished it. No distortion of lower symmetry was looked for, except any that an order of spins or orbitals brings, so the crystal may be unstable against one.", "The hull is built from a list of measured and predicted phases of these elements, in the same method. Most of those were relaxed by a learned potential and then loosely by DFT, which in a few left the potential's cell as it was.", "In our tests the cohesive energies of 22 transition metals missed by 0.4 eV per atom on average, and a compound carries its elements' errors in proportion.", "The states at the Fermi level are averaged over about 0.1 eV.", "The formation energy is relative to hcp Ru and fcc Pd (ferromagnetic in r²SCAN, unlike the real metal; the moments lower that metal by about 10 meV per Pd atom).", "Our list of phases has no other structure of this formula, so none was compared.", "The calculation leaves out spin–orbit coupling, which is strong on Ru, and can change or remove the moments, and with them the order and any gap.", "r²SCAN can give a metal moments that are too large, or that the real one lacks, and can choose the wrong order."], "caution": "Some of these results are doubtful; see the notes after them.", "values": {"formation_energy_eV_per_atom": 0.114, "energy_above_hull_meV_per_atom": 114, "cohesive_energy_eV_per_atom": 4.43, "band_gap_eV": 0.0, "states_at_fermi_level_per_eV_per_atom": 1.04, "unenhanced_sommerfeld_coefficient_mJ_per_K2_per_mol_of_atoms": 2.45, "density_g_per_cm3": 11.78, "volume_Å3_per_atom": 14.85, "magnetic_order": "antiferromagnetic", "kind_of_order_is_decided_in_this_method": true, "net_moment_μB_per_formula_unit": 0.0, "dimensions_of_bonding": 3, "is_polar": false, "nearest_neighbours_Å": {"Pd–Pd": 2.74, "Ru–Pd": 2.75}, "neighbours": {"Ru": "12 Pd (8 at 2.75 and 4 at 2.77 Å) [cuboctahedron]", "Pd": "9 Pd at 2.74 to 2.80 Å and 3 Ru (2 at 2.75 and 1 at 2.77 Å) [cuboctahedron]"}, "shortest_distances_of_other_pairs_Å": {"Ru–Ru": 3.88}, "lowest_mixture_of_other_formulas": [{"formula": "Pd", "share_of_atoms": 0.8}, {"formula": "Ru", "share_of_atoms": 0.2}], "energy_above_that_mixture_meV_per_atom": 114}, "structure": {"cell": {"a": 6.185, "c": 3.881}, "sites": [["Ru", "2a", 0, 0, 0], ["Pd", "8h", 0.2027, 0.399, 0]], "relaxed_in": "r²SCAN", "before_relaxation": {"source": "a guess, made by putting other elements into a structure that a learned potential had relaxed, and scaling its cell", "space_group": "I4/m", "cell": {"a": 6.219, "c": 3.913}, "sites": [["Ru", "2a", 0, 0, 0], ["Pd", "8h", 0.2037, 0.3984, 0]]}}, "notes_on_the_results": {"notes": ["In its magnetic order, a distortion strains the crystal by up to 0.2%, which is averaged out in the structure that is given."]}, "run_times": {"relaxation_and_ground_state": ["The learned potential PET-MAD, first guess at the structure, which DFT may not use (5 atoms): 14 s on 4 vCPUs (AMD EPYC).", "r²SCAN single point, 8 runs: from 8 s (5 atoms, 160 k-points, spin-polarised) to 26 s (5 atoms, 1,296 k-points, spin-polarised) on 4 vCPUs (AMD EPYC), summing to 2.0 min.", "r²SCAN single point, 6 runs (spin-polarised): from 8 s (10 atoms, 320 k-points, light settings) to 17 s (10 atoms, 648 k-points) on 16 vCPUs (AMD EPYC), summing to 83 s.", "r²SCAN relaxation, 2 runs (spin-polarised): 9 s (5 atoms, 500 k-points, 6 steps) and 11 s (10 atoms, 288 k-points, 5 steps) on 16 vCPUs (AMD EPYC).", "r²SCAN single point with band energies (10 atoms, 648 k-points, bands at 390 k-points, spin-polarised): 33 s on 16 vCPUs (AMD EPYC).", "Together these used 45 vCPU-minutes."]}}